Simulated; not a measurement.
{"formula": "MnTe2", "space_group": "Pa-3", "property": "Raman spectrum", "method": {"name": "harmonic modes at Γ, from force constants by displacements in r²SCAN+rVV10", "program": "The DFT code, with our own scripts for the modes and their symmetries", "known_error": "In our tests on 8 metals, half of 23 measured Raman lines were met within 2.1%, but three were 13 to 15% off."}, "notes": ["Only a few kinds of bond are examined in naming a mode's motion, so it may also stretch others.", "The lines' areas aren't calculated.", "The magnetic order has less symmetry than the atoms, and the modes are averaged over its domains, so any splitting that it causes is left out.", "Scattering by magnons is left out.", "The k-points can move a metal's low modes far: in our tests a denser mesh raised one by half in one metal, and made a large imaginary one real in another.", "The values leave out spin–orbit coupling.", "The remaining notes are on the crystal's structure and ground state.", "r²SCAN+rVV10 can give a metal moments that are too large, or that the real one lacks, and can choose the wrong order.", "r²SCAN's large moments on Mn made several metals' volumes over 5% too large in our tests."], "caution": "Some of these results are doubtful; see the notes after them.", "values": {"lines_allowed_by_symmetry": 5, "strongest_line_cm-1": null, "strongest_line_percent_of_area": null, "strongest_line_efficiency_1e-9_per_cm_per_sr": null, "total_efficiency_1e-9_per_cm_per_sr": null, "lines": [{"frequency_cm-1": 97, "symmetry": "Tg", "kinetic_energy_and_motion": "Te 100%"}, {"frequency_cm-1": 106, "symmetry": "Eg", "kinetic_energy_and_motion": "Te 100%"}, {"frequency_cm-1": 109, "symmetry": "Tg", "kinetic_energy_and_motion": "Te 100%"}, {"frequency_cm-1": 167, "symmetry": "Ag", "kinetic_energy_and_motion": "Te 100%; stretches Te–Te"}, {"frequency_cm-1": 174, "symmetry": "Tg", "kinetic_energy_and_motion": "Te 100%; stretches Te–Te"}], "optical_modes_by_where_symmetry_allows_them": {"Raman": "Ag + Eg + 3Tg", "infrared": "5Tu", "neither Raman nor infrared": "2Au + 2Eu"}}, "structure": {"cell": {"a": 6.898}, "sites": [["Mn", "4a", 0, 0, 0], ["Te", "8c", 0.3837, 0.3837, 0.3837]], "relaxed_in": "r²SCAN+rVV10", "starting_structure": "a measured one from the Crystallography Open Database"}, "ground_state": {"method": "r²SCAN+rVV10", "program": "dft", "energy_above_hull_meV_per_atom": 0, "magnetic_order": "antiferromagnetic"}, "notes_on_the_results": {"notes": ["In r²SCAN+rVV10 the crystal has no gap, so any laser would be in resonance.", "A separate calculation of its harmonic spectrum, by frozen waves, found no imaginary mode at its own wavevectors.", "The remaining notes are on the crystal's structure and ground state.", "In its magnetic order, a distortion strains the crystal by up to 0.3%, which is averaged out in the structure that is given.", "The ground state's bands, in r²SCAN+rVV10, touch or overlap only slightly, and that functional can close a real gap."]}, "run_times": {"this_property": ["r²SCAN+rVV10 finite-difference Γ-point phonons with their ground state (12 atoms, 250 k-points, spin-polarised): 43 min on 16 vCPUs (Intel Xeon)."]}}